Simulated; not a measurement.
{"formula": "Sr7Os4O19", "space_group": "C2/m", "property": "altermagnetism and spin splitting", "method": {"name": "r²SCAN", "program": "dft", "known_error": "Its classing of a given order agreed with a second analysis for all 137 antiferromagnets in our tests, so it is as sure as the calculated order and structure."}, "notes": ["These values belong to the calculated collinear order, which may well not be the real one, and another order would have others.", "The values leave out spin–orbit coupling.", "The remaining notes are on the crystal's structure and ground state.", "Without a U, r²SCAN can turn an insulating oxide or halide with moments into a metal.", "The magnetic orders were compared without spin–orbit coupling, which is strong on Os, and can change which is lowest.", "r²SCAN can give a metal moments that are too large, or that the real one lacks, and can choose the wrong order."], "values": {"is_altermagnet": false, "largest_spin_moment_within_a_sphere_μB": 0.91}, "structure": {"cell": {"a": 13.645, "b": 5.569, "c": 10.387, "beta": 98.66}, "sites": [["Sr", "2a", 0, 0, 0], ["Sr", "4i", 0.0832, 0, 0.6674], ["Sr", "4i", 0.2934, 0, 0.9113], ["Sr", "4i", 0.3606, 0, 0.5448], ["Os", "4i", 0.1695, 0, 0.2822], ["Os", "4i", 0.4654, 0, 0.1771], ["O", "2b", 0, 0.5, 0], ["O", "4i", 0.103, 0, 0.4316], ["O", "4i", 0.1981, 0, 0.1175], ["O", "4i", 0.4535, 0, 0.3552], ["O", "8j", 0.0709, 0.2541, 0.2158], ["O", "8j", 0.1263, 0.2542, 0.8753], ["O", "8j", 0.2428, 0.2614, 0.6518]], "relaxed_in": "r²SCAN", "starting_structure": "a calculated one from the Materials Cloud three-dimensional crystals database, as copied in the data set Massive Atomic Diversity"}, "ground_state": {"method": "r²SCAN", "program": "dft", "energy_above_hull_meV_per_atom": 0, "magnetic_order": "antiferromagnetic"}, "notes_on_the_results": {"notes": ["In the calculated order, spins are opposed in all of the Os2–Os2 pairs at 3.93 Å and in all of the Os1–Os2 pairs at 3.97 Å. An element's sites are numbered as they come in the structure. The real crystal's pattern can be another.", "It isn't an altermagnet, since a translation takes one spin's atoms to the other's, which makes the two spins' bands the same at every k-point. None of the orders that were searched is one.", "The remaining notes are on the crystal's structure and ground state.", "Against the structure on which the magnetic orders were first compared, the lowest one's relaxation shifts atoms by up to 0.05 Å."]}}